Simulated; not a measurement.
{"material": "amorphous Mg₁O₀.₈₆N₀.₁ on GaN", "family": "amorphous insulators on GaN and silicon carbide", "design": {"channel": "GaN", "host": "Mg", "guest": "Mg", "share": 0.2, "nitrogen": 0.1}, "what": "one cell of amorphous Mg₁O₀.₈₆N₀.₁", "formula": "Mg68N6O59", "method": "Quenched from the melt with the learned potential PET-MAD, which also gave the vibrations, and relaxed with its cell in r²SCAN (our DFT code). The gap with vibrations is from one snapshot, so its difference from the gap at rest is noisy. A gap is at Γ. It passes over one filled level for every 20 anions, and up to as many empty ones that are spread over fewer than ten atoms. The optical permittivity is from r²SCAN in VASP.", "check_against_measurements": {"summary": "Barriers for holes were compared with 18 photoemission values from three groups, mostly of simple oxides on GaN. A change of insulator within one group's values was 0.63 eV off, against 1.03 eV for predicting no change, but among the metal oxides alone it was hardly better than predicting no change. Barriers for electrons failed the same check (1.6 eV off, no better than no change), and oxynitrides, the interface's own dipole and the other properties are unchecked.", "properties": {"barrier for holes": {"bar": "missed, with an error in a change of 0.63 eV, where 0.5 was allowed and predicting no change gives 1.03", "least_change_taken_as_resolved": "0.65 eV"}}, "failed": {"barrier for electrons": "an error in a change of 1.63 eV, against a bar of 0.50 and 1.60 for predicting no change"}}, "known_limit": "Against 12 measured cases on GaN and SiC, ten of this method's conduction edges were within about 0.8 eV, as often high as low. MgO's was about 3 eV too low, and that of an oxide of Al and Ti 1.5 eV too high. So a change in the barrier for electrons between insulators was no better than predicting none.", "caveats": ["By our own rule, a cell is partly crystallised if its cations' strongest Bragg peak is over half a perfect crystal's. Glassy ones have 0.15 to 0.4 of it, and some lie between.", "The hybrid's gaps of these glasses can miss those of real films by about 2 eV either way. Silica's is 9.9 eV against a measured 8.9 (Afanas'ev and Stesmans, 2000), and MgO's barriers on GaN are 2.3 eV for holes and 0.1 for electrons, against a measured 1.2 and 2.8 (Supardan and colleagues, 2019)."], "quench_ps": 13.8, "partly_crystallised": false, "density_g_cm3": 2.859, "optical_permittivity_zz": 3.127, "gap_ev": {"r2scan": 2.542, "hse06": 3.322, "dielectric_dependent_pbe0": 4.622, "dielectric_dependent_pbe0_with_vibrations": 4.37}, "cations": {"Mg": {"anions_around": 4.279, "median_bond_angstrom": 2.014}}, "largest_force_left_ev_angstrom": 0.046, "structure_from_learned_potential": {"lattice_angstrom": [[11.63, 0.0, 0.0], [0.0, 11.63, 0.0], [0.0, 0.0, 11.63]], "sites_fractional": [["Mg", 0.7582, 0.2991, 0.0839], ["Mg", 0.7703, 0.1908, 0.7875], ["Mg", 0.624, 0.9626, 0.6817], ["Mg", 0.2652, 0.8378, 0.7703], ["O", 0.5713, 0.7593, 0.866], ["Mg", 0.7504, 0.0627, 0.0363], ["O", 0.4255, 0.2274, 0.6094], ["Mg", 0.1347, 0.4647, 0.347], ["O", 0.9481, 0.9463, 0.21], ["Mg", 0.4406, 0.3728, 0.7067], ["O", 0.6762, 0.0262, 0.1888], ["Mg", 0.0484, 0.5722, 0.5534], ["Mg", 0.445, 0.3012, 0.2336], ["O", 0.8688, 0.9998, 0.9275], ["Mg", 0.8933, 0.4238, 0.8685], ["Mg", 0.7189, 0.8566, 0.9152], ["Mg", 0.5169, 0.6778, 0.2845], ["O", 0.4983, 0.7216, 0.1153], ["O", 0.6028, 0.9625, 0.9951], ["O", 0.4724, 0.6386, 0.452], ["Mg", 0.916, 0.8106, 0.1129], ["Mg", 0.0391, 0.9426, 0.9208], ["N", 0.7525, 0.7583, 0.0614], ["Mg", 0.491, 0.6437, 0.7698], ["O", 0.7508, 0.8717, 0.7499], ["O", 0.8567, 0.4293, 0.0382], ["Mg", 0.5807, 0.4626, 0.1369], ["Mg", 0.5698, 0.1591, 0.5606], ["O", 0.8638, 0.1713, 0.1086], ["Mg", 0.2632, 0.5202, 0.1569], ["O", 0.112, 0.7838, 0.3061], ["O", 0.3061, 0.2259, 0.1829], ["Mg", 0.3467, 0.2556, 0.4621], ["O", 0.7438, 0.4836, 0.4852], ["Mg", 0.2683, 0.6345, 0.659], ["O", 0.27, 0.5704, 0.323], ["O", 0.2587, 0.1147, 0.4329], ["O", 0.2177, 0.3635, 0.9364], ["Mg", 0.2767, 0.0135, 0.0131], ["Mg", 0.761, 0.6789, 0.2316], ["O", 0.5662, 0.93, 0.5244], ["Mg", 0.9888, 0.6745, 0.3085], ["Mg", 0.8901, 0.3952, 0.437], ["O", 0.0353, 0.9051, 0.7567], ["Mg", 0.1826, 0.3655, 0.6268], ["Mg", 0.6039, 0.5761, 0.5397], ["Mg", 0.4842, 0.9109, 0.8868], ["O", 0.8347, 0.3465, 0.2849], ["O", 0.0667, 0.1597, 0.2783], ["O", 0.6691, 0.2579, 0.4692], ["Mg", 0.8252, 0.1466, 0.5353], ["Mg", 0.4624, 0.453, 0.9445], ["Mg", 0.5302, 0.1606, 0.8868], ["O", 0.4454, 0.3075, 0.8652], ["Mg", 0.1509, 0.2684, 0.1889], ["Mg", 0.2422, 0.5038, 0.8416], ["Mg", 0.3433, 0.2732, 0.0169], ["O", 0.4927, 0.0345, 0.7705], ["Mg", 0.0007, 0.6011, 0.7699], ["O", 0.619, 0.5015, 0.9772], ["O", 0.8193, 0.5869, 0.8302], ["Mg", 0.3732, 0.7171, 0.0006], ["O", 0.7936, 0.353, 0.7436], ["O", 0.2373, 0.6685, 0.0813], ["Mg", 0.0671, 0.4093, 0.0075], ["O", 0.6399, 0.557, 0.2596], ["O", 0.9367, 0.6822, 0.6317], ["Mg", 0.3517, 0.1016, 0.695], ["Mg", 0.1214, 0.6811, 0.9621], ["O", 0.3473, 0.8585, 0.4206], ["Mg", 0.6126, 0.6679, 0.0009], ["Mg", 0.378, 0.5012, 0.4251], ["O", 0.388, 0.7463, 0.6839], ["Mg", 0.6574, 0.1566, 0.3122], ["Mg", 0.1062, 0.2015, 0.4386], ["O", 0.9187, 0.1217, 0.6997], ["O", 0.2357, 0.9675, 0.1718], ["O", 0.2509, 0.9737, 0.6675], ["Mg", 0.8368, 0.638, 0.4852], ["O", 0.384, 0.5857, 0.8901], ["N", 0.1181, 0.0915, 0.9821], ["O", 0.5996, 0.8262, 0.3061], ["O", 0.0224, 0.5498, 0.9282], ["Mg", 0.9322, 0.4619, 0.2001], ["Mg", 0.1459, 0.226, 0.865], ["O", 0.9898, 0.2907, 0.8795], ["O", 0.2028, 0.3516, 0.4597], ["O", 0.1689, 0.6734, 0.795], ["O", 0.1589, 0.2096, 0.6957], ["O", 0.0651, 0.9522, 0.514], ["Mg", 0.9535, 0.1536, 0.9715], ["Mg", 0.4509, 0.7904, 0.538], ["O", 0.8062, 0.0853, 0.3777], ["O", 0.6163, 0.3002, 0.1972], ["Mg", 0.6839, 0.4782, 0.819], ["Mg", 0.8793, 0.972, 0.7593], ["Mg", 0.1776, 0.8097, 0.1555], ["Mg", 0.5271, 0.073, 0.1214], ["O", 0.6914, 0.1971, 0.9399], ["O", 0.058, 0.8186, 0.0268], ["Mg", 0.9739, 0.2859, 0.6888], ["Mg", 0.6928, 0.8262, 0.4527], ["Mg", 0.3044, 0.0835, 0.2725], ["Mg", 0.0508, 0.8102, 0.6143], ["O", 0.6963, 0.708, 0.5674], ["O", 0.3259, 0.869, 0.9266], ["Mg", 0.9004, 0.187, 0.2717], ["O", 0.0459, 0.4552, 0.6803], ["Mg", 0.7961, 0.95, 0.2797], ["O", 0.3005, 0.4703, 0.6795], ["Mg", 0.6162, 0.8557, 0.1355], ["Mg", 0.6731, 0.3975, 0.3474], ["O", 0.9572, 0.2595, 0.5128], ["Mg", 0.859, 0.6008, 0.0062], ["Mg", 0.6931, 0.3763, 0.6047], ["Mg", 0.2367, 0.9621, 0.4978], ["N", 0.8446, 0.7829, 0.365], ["Mg", 0.9985, 0.8958, 0.3681], ["O", 0.4529, 0.3628, 0.3855], ["N", 0.9833, 0.5344, 0.4039], ["Mg", 0.7815, 0.7105, 0.7108], ["O", 0.4147, 0.1147, 0.0058], ["Mg", 0.0767, 0.0376, 0.1562], ["N", 0.5714, 0.4903, 0.6891], ["Mg", 0.4906, 0.9421, 0.3701], ["Mg", 0.0883, 0.0474, 0.6688], ["O", 0.9158, 0.6324, 0.1662], ["O", 0.415, 0.4236, 0.1073], ["N", 0.1067, 0.428, 0.1756], ["O", 0.1662, 0.695, 0.5459], ["O", 0.696, 0.1143, 0.6564], ["O", 0.4797, 0.0929, 0.2916], ["Mg", 0.239, 0.7233, 0.3947]]}, "structure_after_r2scan": {"lattice_angstrom": [[11.74, -0.056, 0.088], [-0.056, 11.303, -0.2], [0.088, -0.2, 11.738]], "sites_fractional": [["Mg", 0.7644, 0.2955, 0.0959], ["Mg", 0.7731, 0.1906, 0.785], ["Mg", 0.6302, 0.9625, 0.6846], ["Mg", 0.269, 0.842, 0.772], ["O", 0.5761, 0.7572, 0.8661], ["Mg", 0.7579, 0.0588, 0.0373], ["O", 0.4321, 0.2187, 0.6038], ["Mg", 0.1321, 0.464, 0.3385], ["O", 0.9422, 0.949, 0.2162], ["Mg", 0.4421, 0.3684, 0.7037], ["O", 0.682, 0.0297, 0.1931], ["Mg", 0.0415, 0.5656, 0.5481], ["Mg", 0.4397, 0.2998, 0.2313], ["O", 0.8819, 0.994, 0.9321], ["Mg", 0.886, 0.4233, 0.8748], ["Mg", 0.7197, 0.8518, 0.916], ["Mg", 0.5128, 0.6749, 0.2828], ["O", 0.494, 0.7273, 0.1168], ["O", 0.6102, 0.966, 0.9977], ["O", 0.4696, 0.6374, 0.451], ["Mg", 0.9146, 0.8132, 0.1119], ["Mg", 0.0503, 0.9461, 0.9225], ["N", 0.7501, 0.7597, 0.0652], ["Mg", 0.49, 0.6434, 0.7683], ["O", 0.7549, 0.8757, 0.7535], ["O", 0.8501, 0.4312, 0.0425], ["Mg", 0.5824, 0.4535, 0.129], ["Mg", 0.5735, 0.1409, 0.549], ["O", 0.8712, 0.1684, 0.1083], ["Mg", 0.2606, 0.5126, 0.149], ["O", 0.107, 0.7877, 0.3115], ["O", 0.2995, 0.2279, 0.1811], ["Mg", 0.3557, 0.2549, 0.4616], ["O", 0.7371, 0.483, 0.4842], ["Mg", 0.2652, 0.6323, 0.6571], ["O", 0.2693, 0.5723, 0.3135], ["O", 0.2558, 0.1193, 0.4301], ["O", 0.2198, 0.3733, 0.9393], ["Mg", 0.2839, 0.0168, 0.02], ["Mg", 0.7567, 0.6793, 0.2328], ["O", 0.5621, 0.9438, 0.5243], ["Mg", 0.9811, 0.6776, 0.3113], ["Mg", 0.8789, 0.3874, 0.4308], ["O", 0.0468, 0.905, 0.7595], ["Mg", 0.184, 0.3689, 0.6254], ["Mg", 0.5968, 0.5753, 0.5417], ["Mg", 0.49, 0.9108, 0.8939], ["O", 0.8217, 0.3329, 0.2804], ["O", 0.0691, 0.1558, 0.2762], ["O", 0.6608, 0.2563, 0.4631], ["Mg", 0.8361, 0.1363, 0.5419], ["Mg", 0.4626, 0.4497, 0.9404], ["Mg", 0.5388, 0.1599, 0.8923], ["O", 0.4418, 0.2981, 0.8587], ["Mg", 0.1419, 0.2554, 0.1657], ["Mg", 0.2495, 0.5095, 0.8427], ["Mg", 0.3418, 0.2723, 0.0163], ["O", 0.5015, 0.0289, 0.7766], ["Mg", 0.9979, 0.6019, 0.7691], ["O", 0.6177, 0.4983, 0.973], ["O", 0.8161, 0.5926, 0.8318], ["Mg", 0.3706, 0.719, 0.0036], ["O", 0.7952, 0.3547, 0.7416], ["O", 0.233, 0.6629, 0.0754], ["Mg", 0.0648, 0.4189, 0.0052], ["O", 0.6357, 0.5531, 0.2547], ["O", 0.9336, 0.6822, 0.6304], ["Mg", 0.3707, 0.0981, 0.7026], ["Mg", 0.1193, 0.6862, 0.9605], ["O", 0.3459, 0.8593, 0.4223], ["Mg", 0.608, 0.668, 0.0021], ["Mg", 0.3661, 0.5002, 0.4205], ["O", 0.3875, 0.7455, 0.6836], ["Mg", 0.6706, 0.161, 0.3159], ["Mg", 0.1093, 0.2089, 0.4315], ["O", 0.9196, 0.1183, 0.7003], ["O", 0.2363, 0.9628, 0.1713], ["O", 0.2574, 0.979, 0.6681], ["Mg", 0.8306, 0.6387, 0.4844], ["O", 0.39, 0.5872, 0.8916], ["N", 0.1264, 0.1034, 0.9897], ["O", 0.6009, 0.8272, 0.3077], ["O", 0.0122, 0.5578, 0.9285], ["Mg", 0.9289, 0.4595, 0.2023], ["Mg", 0.1473, 0.234, 0.8634], ["O", 0.9911, 0.2952, 0.8803], ["O", 0.2133, 0.3653, 0.459], ["O", 0.1712, 0.6736, 0.797], ["O", 0.1494, 0.2175, 0.6954], ["O", 0.0666, 0.9536, 0.519], ["Mg", 0.9582, 0.1575, 0.9725], ["Mg", 0.4456, 0.7934, 0.5387], ["O", 0.8104, 0.0766, 0.3859], ["O", 0.6078, 0.2853, 0.186], ["Mg", 0.6832, 0.4809, 0.8158], ["Mg", 0.8899, 0.9667, 0.7662], ["Mg", 0.1763, 0.8022, 0.1619], ["Mg", 0.5408, 0.0956, 0.1274], ["O", 0.701, 0.1947, 0.9395], ["O", 0.0617, 0.8283, 0.0349], ["Mg", 0.9771, 0.2891, 0.6878], ["Mg", 0.6873, 0.8287, 0.455], ["Mg", 0.3012, 0.0852, 0.2707], ["Mg", 0.0534, 0.8084, 0.6131], ["O", 0.6887, 0.7137, 0.571], ["O", 0.3295, 0.8713, 0.9272], ["Mg", 0.9038, 0.1697, 0.2696], ["O", 0.0471, 0.4579, 0.6763], ["Mg", 0.79, 0.9405, 0.2834], ["O", 0.3041, 0.4681, 0.6838], ["Mg", 0.6141, 0.8621, 0.1376], ["Mg", 0.6543, 0.3991, 0.3511], ["O", 0.9583, 0.2597, 0.5104], ["Mg", 0.8528, 0.6039, 0.0102], ["Mg", 0.6901, 0.3697, 0.6033], ["Mg", 0.2376, 0.9685, 0.4997], ["N", 0.8389, 0.783, 0.3706], ["Mg", 0.9919, 0.9053, 0.374], ["O", 0.4588, 0.3682, 0.3814], ["N", 0.9764, 0.5293, 0.3973], ["Mg", 0.7779, 0.7092, 0.7095], ["O", 0.4244, 0.1166, 0.0124], ["Mg", 0.0773, 0.0246, 0.1545], ["N", 0.5718, 0.4887, 0.6892], ["Mg", 0.4866, 0.9441, 0.368], ["Mg", 0.0922, 0.0511, 0.6693], ["O", 0.9139, 0.6368, 0.1675], ["O", 0.4164, 0.4213, 0.1031], ["N", 0.1008, 0.423, 0.1713], ["O", 0.1652, 0.6879, 0.544], ["O", 0.6974, 0.1194, 0.6521], ["O", 0.4744, 0.0948, 0.2914], ["Mg", 0.2336, 0.725, 0.3939]]}, "run_times": ["r²SCAN and HSE06 on the channel's crystal in our DFT code (4 atoms): 11 s on 16 vCPUs (Intel Xeon).", "melt, quench and vibrations of the glass with PET-MAD, 6 runs (133 atoms): 2,557 to 3,021 s each on 4 vCPUs (AMD EPYC).", "r²SCAN relaxation of the glass in our DFT code, 6 runs (133 atoms): 213 to 528 s each on 16 vCPUs (AMD EPYC).", "levels of the glass in our DFT code, once with HSE06 and twice with dielectric-dependent PBE0, 6 runs (133 atoms): 305 to 602 s each on 16 vCPUs (AMD EPYC).", "melt and quench of the insulator on the channel with PET-MAD, 10 runs (319 atoms): 1,424 to 2,404 s each on 16 vCPUs (AMD EPYC).", "r²SCAN relaxation of the stack in our DFT code, 10 runs (409 atoms): 269 to 676 s each on 16 vCPUs (AMD EPYC, Intel Xeon)."]}